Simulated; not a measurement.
{"formula": "TiTa6C3S6", "space_group": "C2/m", "property": "relaxed structure and formation energy", "method": {"name": "r²SCAN", "program": "dft", "known_error": "On compounds other than oxides and halides in our tests, it missed measured formation enthalpies by 0.06 eV per atom and volumes by 1.6% on average. Its competing phases and elements may have used any of our builds. Put on one zero, their energies agreed within 0.13 meV per atom in nine of ten, but about one magnetic run in fifty ended in another state."}, "notes": ["A learned potential took the relaxation's first steps, and DFT finished it. No distortion of lower symmetry was looked for, except any that an order of spins or orbitals brings, so the crystal may be unstable against one.", "The values with spin–orbit coupling rest on a further run, with no atom moved and the spins started along c. All the others leave it out.", "The hull is built from a list of measured and predicted phases of these elements, in the same method. Most of those were relaxed by a learned potential and then loosely by DFT, which in a few left the potential's cell as it was.", "In our tests the cohesive energies of 22 transition metals missed by 0.4 eV per atom on average, and a compound carries its elements' errors in proportion.", "The states at the Fermi level are averaged over about 0.1 eV.", "A label such as Ta1 counts that element's sites, in the structure's order.", "Our list of phases has no other structure of this formula, so none was compared.", "The relaxed crystal is itself among the listed phases, one from the Materials Project.", "r²SCAN can give a metal moments that are too large, or that the real one lacks, and can choose the wrong order."], "caution": "Some of these results are doubtful; see the notes after them.", "values": {"formation_energy_eV_per_atom": -1.12, "energy_above_hull_meV_per_atom": 17, "cohesive_energy_eV_per_atom": 6.93, "band_gap_eV": 0.0, "states_at_fermi_level_per_eV_per_atom": 0.32, "unenhanced_sommerfeld_coefficient_mJ_per_K2_per_mol_of_atoms": 0.75, "density_g_per_cm3": 9.1, "volume_Å3_per_atom": 15.53, "magnetic_order": "ferromagnetic", "kind_of_order_is_decided_in_this_method": false, "net_moment_μB_per_formula_unit": 1.47, "formation_energy_with_spin_orbit_eV_per_atom": -1.115, "band_gap_with_spin_orbit_eV": 0.0, "states_at_fermi_level_with_spin_orbit_per_eV_per_atom": 0.3, "dimensions_of_bonding": 3, "is_polar": false, "nearest_neighbours_Å": {"Ta–C": 2.21, "Ti–S": 2.47}, "neighbours": {"Ti": "6 S (2 at 2.47 and 4 at 2.48 Å) [TiS₆ octahedron, angles 84 to 96°]", "Ta1 and Ta2": "3 C at 2.21 to 2.22 Å, 3 S at 2.52 to 2.55 Å and 3 Ta at 2.92 to 2.97 Å [TaC₃S₃ octahedron, angles 81 to 98°]", "C1 and C2": "6 Ta at 2.21 to 2.22 Å", "S1 and S2": "1 Ti at 2.47 to 2.48 Å and 3 Ta at 2.52 to 2.55 Å"}, "shortest_distances_of_other_pairs_Å": {"Ti–Ta": 3.25}, "lowest_mixture_of_other_formulas": [{"formula": "TiTa3S6", "space_group": "P6_322", "share_of_atoms": 0.625, "formation_energy_eV_per_atom": -1.408, "structure_is_by_analogy": true}, {"formula": "TaC", "space_group": "Fm-3m", "share_of_atoms": 0.375, "formation_energy_eV_per_atom": -0.688, "structure_is_from": "the Materials Project"}], "energy_above_that_mixture_meV_per_atom": 17}, "structure": {"cell": {"a": 5.739, "b": 9.934, "c": 8.924, "beta": 102.4}, "sites": [["Ti", "2a", 0, 0, 0], ["Ta", "4i", 0.1237, 0, 0.3729], ["Ta", "8j", 0.1234, 0.3336, 0.3696], ["C", "2d", 0, 0.5, 0.5], ["C", "4h", 0, 0.1684, 0.5], ["S", "4i", 0.2737, 0, 0.8202], ["S", "8j", 0.2269, 0.1667, 0.1809]], "relaxed_in": "r²SCAN", "before_relaxation": {"source": "a calculated one from the Materials Project", "space_group": "C2/m", "cell": {"a": 5.738, "b": 9.939, "c": 8.861, "beta": 102.49}, "sites": [["Ti", "2a", 0, 0, 0], ["Ta", "4i", 0.1224, 0, 0.3682], ["Ta", "8j", 0.1224, 0.3334, 0.3671], ["C", "2d", 0, 0.5, 0.5], ["C", "4h", 0, 0.1677, 0.5], ["S", "4i", 0.2779, 0, 0.8267], ["S", "8j", 0.2259, 0.1679, 0.1737]]}}, "notes_on_the_results": {"notes": ["Through its 6 S, Ti shares faces with 2 Ta, and corners with 12 Ta. Through its 3 C and 3 S, Ta1 shares a face with 1 Ti, edges with 9 Ta, and corners with 3 Ta (Ta–C–Ta 179 to 180°). Through its 3 C and 3 S, Ta2 shares edges with 9 Ta, and corners with 3 Ti and 3 Ta (Ta–C–Ta 179 to 180°).", "The formation energy is relative to ω-Ti (lower in r²SCAN than its usual form), bcc Ta, graphite and orthorhombic S₈.", "The magnetic order is undecided, since the lowest states are too close to rank with confidence."]}, "run_times": {"relaxation_and_ground_state": ["The learned potential PET-MAD, first guess at the structure, which DFT may not use (16 atoms): 17 s on 4 vCPUs (AMD EPYC).", "r²SCAN single point, 2 runs (16 atoms): 16 s (135 k-points, light settings) and 19 s (45 k-points, spin-polarised) on 4 vCPUs (AMD EPYC).", "r²SCAN single point, 12 runs (spin-polarised): from 10 s (16 atoms, 135 k-points, light settings) to 42 s (32 atoms, 225 k-points) on 16 vCPUs (AMD EPYC), summing to 4.3 min.", "r²SCAN relaxation, 4 runs (spin-polarised): from 32 s (16 atoms, 375 k-points, 6 steps) to 59 s (16 atoms, 450 k-points, 5 steps) on 16 vCPUs (AMD EPYC), summing to 2.8 min.", "r²SCAN single point with band energies (16 atoms, 450 k-points, bands at 264 k-points, spin-polarised): 47 s on 16 vCPUs (AMD EPYC).", "r²SCAN single point with density of states (16 atoms, 75 k-points, 600-point k-mesh for the density of states, spin-polarised): 18 s on 16 vCPUs (AMD EPYC).", "r²SCAN+SOC single point with density of states (16 atoms, 75 k-points, 600-point k-mesh for the density of states): 68 s on 16 vCPUs (AMD EPYC).", "Together these used 2.6 vCPU-hours."]}}